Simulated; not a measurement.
{"formula": "TiPd2", "space_group": "I4/mmm", "property": "surface energy and work function", "of": {"face": "(0 0 1)", "termination": "Pd, with Ti at 1.36 Å beneath it as cut"}, "method": {"name": "r²SCAN on a slab", "program": "dft", "known_error": "In our r²SCAN tests, work functions were 0.2 eV too low on average and up to 0.7 (37 faces of 16 crystals), and five elements' mean surface energies within 21% of measurement; compounds' are untested."}, "notes": ["The surface stress is rough: in our test on one face of a metal, it went from 0.8 to 1.9 N/m with the mesh and the thickness.", "The cut breaks 38.0 Pd–Pd (2.80 Å) and 19.0 Ti–Pd (2.98 Å) bonds per nm², for the two new faces together.", "The slab is bare and stoichiometric. A learned potential (PET-OMat) chose its cut and starting positions, from which r²SCAN relaxed it. A reconstruction may have been missed, and no other thickness was tried."], "values": {"surface_energy_J_per_m2": 1.8, "work_function_eV": 4.6, "tensile_surface_stress_averaged_over_directions_N_per_m": 2.3, "outer_atoms_move_out_from_slab_middle_A": {"Pd": -0.01}}, "structure": {"cell": {"a": 3.244, "c": 8.681}, "sites": [["Ti", "2a", 0, 0, 0], ["Pd", "4e", 0, 0, 0.3429]], "relaxed_in": "r²SCAN", "starting_structure": "a calculated one from the Materials Project", "slab": {"atoms": 12, "thickness_A": 17.4, "surface_cell": {"a": 3.24, "b": 3.24, "gamma": 90.0}}}, "ground_state": {"method": "r²SCAN", "program": "dft", "energy_above_hull_meV_per_atom": 0, "magnetic_order": "none"}, "run_times": {"this_property": ["The learned potential PET-OMat, first guess at the structure, which DFT may not use (3 atoms): 15 s on 4 vCPUs (AMD EPYC).", "The learned potential PET-OMat, screening and relaxations of candidate slabs, 3 runs (at most 112 atoms): from 22 s (1 face) to 71 s (12 faces) on 16 vCPUs, summing to 2.0 min.", "r²SCAN relaxation in a fixed cell, 3 runs (cell with vacuum, 4 steps): from 37 s (12 atoms, 144 k-points) to 91 s (15 atoms, 144 k-points) on 16 vCPUs, summing to 2.8 min.", "r²SCAN single point, 4 runs: from 17 s (3 atoms, 4,335 k-points) to 41 s (12 atoms, 289 k-points, cell with vacuum) on 4 vCPUs (AMD EPYC), summing to 1.9 min.", "r²SCAN single point, 2 runs (cell with vacuum): 19 s (15 atoms, 289 k-points) and 38 s (21 atoms, 144 k-points) on 16 vCPUs.", "Together these used 1.7 vCPU-hours.", "These runs were for 3 cuts of its faces together."]}}